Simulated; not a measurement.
{"series": "X–H → bare X + H in a nearby bond, in a cell of charge +1 (X is the site's own atom), at the dangling bond that H102 leaves in a stack of HfO₂/SiO₂ on Si(001), and in stacks of the same bonding, by the channel's share of Ge", "what_changes": "the channel's share of Ge", "about": "These values are gathered from the members' own records, and the series may have further members that aren't given here. A pair of members is compared in the methods that have both. The methods disagree on it if two put it in opposite orders, each by more than any stated margin, and it's otherwise too close to tell if one is within that margin. Signs are counted likewise. A percentage is null where the mean size is within the margin. Agreement between methods doesn't show that they're right.", "quantities": [{"quantity": "the reverse barrier, in eV", "methods_and_checks": [{"for": ["0%: a dangling bond on Si, backed by two Si and one O, with Si"], "about": "Plane-wave PAW DFT, with waves that fade out about a cutoff of 510 eV and end at 561, the one k-point (¼, ¼, ¼) and 0.01 eV of Gaussian smearing. A learned potential proposed each route, and r²SCAN and HSE06 each relaxed its ends and its elastic band, unless a member's note says otherwise. The other hybrids are single points on HSE06's path, and the other functionals on r²SCAN's. Each member has its own lowest route, so the partner atoms can differ, as well as what the series changes. A route has a start and an end. Each is this route's own local minimum, with the reactants or the products side by side, and their lowest form can lie well under it. Against 10 measured activation energies of H₂'s reaction with dangling bonds and of the H's loss, with zero-point terms, HSE06 was 0.35 eV off on average (16% of their size). That missed our marks, but beat predicting no change between like cases. The others' mean misses were: HISS 0.36 eV (17%), r²SCAN 0.39 eV (18%). At the Si and Ge of a channel, its barriers counted from H₂ in the gas were on average 0.33 eV too low (21%), and its energies to free an H atom 0.48 eV too high (18%). Some of the measured barriers count from H₂ dissolved in the oxide, which could move that first error by 0.1 eV (6%) either way. Those are all in Si, SiGe, SiC or SiO₂, and no other material's, passivant's or step's energy was checked. For HfO₂/SiO₂ on Si(001), the HSE06 barrier for holes from Si into amorphous SiO₂, as a mean over its interfaces, is 0.61 eV (14%) under the median of 4 laboratories' measurements. For HfO₂/SiO₂ on Si(001), the HSE06 barrier for holes from amorphous HfO₂ into amorphous SiO₂, as a mean over its interfaces, is 0.54 eV (53%) under the median of 2 laboratories' measurements. For HfO₂/SiO₂ on Si(001), the HSE06 barrier for electrons from the valence edge of Si into amorphous SiO₂, as a mean over its interfaces, is 0.63 eV (15%) under the median of 2 laboratories' measurements. "}, {"for": ["25%: a dangling bond on Si, backed by one Ge, one O and one Si, with Si₀.₇₅Ge₀.₂₅"], "about": "Plane-wave PAW DFT, with waves that fade out about a cutoff of 510 eV and end at 561, the one k-point (¼, ¼, ¼) and 0.01 eV of Gaussian smearing. A learned potential proposed each route, and r²SCAN and HSE06 each relaxed its ends and its elastic band, unless a member's note says otherwise. The other hybrids are single points on HSE06's path, and the other functionals on r²SCAN's. Each member has its own lowest route, so the partner atoms can differ, as well as what the series changes. A route has a start and an end. Each is this route's own local minimum, with the reactants or the products side by side, and their lowest form can lie well under it. Against 10 measured activation energies of H₂'s reaction with dangling bonds and of the H's loss, with zero-point terms, HSE06 was 0.35 eV off on average (16% of their size). That missed our marks, but beat predicting no change between like cases. The others' mean misses were: HISS 0.36 eV (17%), r²SCAN 0.39 eV (18%). At the Si and Ge of a channel, its barriers counted from H₂ in the gas were on average 0.33 eV too low (21%), and its energies to free an H atom 0.48 eV too high (18%). Some of the measured barriers count from H₂ dissolved in the oxide, which could move that first error by 0.1 eV (6%) either way. Those are all in Si, SiGe, SiC or SiO₂, and no other material's, passivant's or step's energy was checked. For HfO₂/SiO₂ on Si₀.₇₅Ge₀.₂₅(001), the HSE06 barrier for holes from amorphous HfO₂ into amorphous SiO₂, as a mean over its interfaces, is 0.54 eV (53%) under the median of 2 laboratories' measurements. "}, {"for": ["50%: a dangling bond on Si, backed by one Ge, one O and one Si, with Si₀.₅Ge₀.₅"], "about": "Plane-wave PAW DFT, with waves that fade out about a cutoff of 510 eV and end at 561, the one k-point (¼, ¼, ¼) and 0.01 eV of Gaussian smearing. A learned potential proposed each route, and r²SCAN and HSE06 each relaxed its ends and its elastic band, unless a member's note says otherwise. The other hybrids are single points on HSE06's path, and the other functionals on r²SCAN's. Each member has its own lowest route, so the partner atoms can differ, as well as what the series changes. A route has a start and an end. Each is this route's own local minimum, with the reactants or the products side by side, and their lowest form can lie well under it. Against 10 measured activation energies of H₂'s reaction with dangling bonds and of the H's loss, with zero-point terms, HSE06 was 0.35 eV off on average (16% of their size). That missed our marks, but beat predicting no change between like cases. The others' mean misses were: HISS 0.36 eV (17%), r²SCAN 0.39 eV (18%). At the Si and Ge of a channel, its barriers counted from H₂ in the gas were on average 0.33 eV too low (21%), and its energies to free an H atom 0.48 eV too high (18%). Some of the measured barriers count from H₂ dissolved in the oxide, which could move that first error by 0.1 eV (6%) either way. Those are all in Si, SiGe, SiC or SiO₂, and no other material's, passivant's or step's energy was checked. For HfO₂/SiO₂ on Si₀.₅Ge₀.₅(001), the HSE06 barrier for holes from amorphous HfO₂ into amorphous SiO₂, as a mean over its interfaces, is 0.54 eV (53%) under the median of 2 laboratories' measurements. For HfO₂/SiO₂ on Si₀.₅Ge₀.₅(001), the HSE06 barrier for electrons from Si₀.₅Ge₀.₅ into amorphous SiO₂, as a mean over its interfaces, is 0.75 eV (24%) under one laboratory's measurement. "}], "members": [{"member": "0%: a dangling bond on Si, backed by two Si and one O, with Si", "note": "In r²SCAN another route's end, with the products placed otherwise, lies 0.12 eV under this one's, so the barrier from there is that much higher.", "HSE06": 0.57, "HISS": 0.68, "r²SCAN": 0.55}, {"member": "25%: a dangling bond on Si, backed by one Ge, one O and one Si, with Si₀.₇₅Ge₀.₂₅", "HSE06": 0.79, "HISS": 0.91, "r²SCAN": 0.76}, {"member": "50%: a dangling bond on Si, backed by one Ge, one O and one Si, with Si₀.₅Ge₀.₅", "HSE06": 0.81, "HISS": 0.94, "r²SCAN": 0.79}], "agreement": {"margin": 0.05, "all methods": {"on_each_member's_sign": {"agree": 3, "disagree": 0}, "on_each_pair's_order": {"agree": 2, "disagree": 0, "too_close_to_tell": 1}}, "HISS against HSE06": {"on_each_member's_sign": {"agree": 3, "disagree": 0}, "on_each_pair's_order": {"agree": 2, "disagree": 0, "too_close_to_tell": 1}, "mean_difference": 0.12, "mean_absolute_difference_as_percent_of_the_mean_size": 16.6, "mean_absolute_difference_in_changes_between_members_as_percent_of_their_mean_size": 8.3}, "r²SCAN against HSE06": {"on_each_member's_sign": {"agree": 3, "disagree": 0}, "on_each_pair's_order": {"agree": 2, "disagree": 0, "too_close_to_tell": 1}, "mean_difference": -0.0233, "mean_absolute_difference_as_percent_of_the_mean_size": 3.2, "mean_absolute_difference_in_changes_between_members_as_percent_of_their_mean_size": 4.2}}}, {"quantity": "the top's height over the separated reactants, with the site neutral, any molecule in the gas and any carrier at the band edge of the material that each member names, in eV", "methods_and_checks": [{"for": ["0%: a dangling bond on Si, backed by two Si and one O, with Si"], "about": "Plane-wave PAW DFT, with waves that fade out about a cutoff of 510 eV and end at 561, the one k-point (¼, ¼, ¼) and 0.01 eV of Gaussian smearing. A learned potential proposed each route, and r²SCAN and HSE06 each relaxed its ends and its elastic band, unless a member's note says otherwise. The other hybrids are single points on HSE06's path, and the other functionals on r²SCAN's. Each member has its own lowest route, so the partner atoms can differ, as well as what the series changes. A route has a start and an end. Each is this route's own local minimum, with the reactants or the products side by side, and their lowest form can lie well under it. Against 10 measured activation energies of H₂'s reaction with dangling bonds and of the H's loss, with zero-point terms, HSE06 was 0.35 eV off on average (16% of their size). That missed our marks, but beat predicting no change between like cases. The others' mean misses were: HISS 0.36 eV (17%), r²SCAN 0.39 eV (18%). At the Si and Ge of a channel, its barriers counted from H₂ in the gas were on average 0.33 eV too low (21%), and its energies to free an H atom 0.48 eV too high (18%). Some of the measured barriers count from H₂ dissolved in the oxide, which could move that first error by 0.1 eV (6%) either way. Those are all in Si, SiGe, SiC or SiO₂, and no other material's, passivant's or step's energy was checked. For HfO₂/SiO₂ on Si(001), the HSE06 barrier for holes from Si into amorphous SiO₂, as a mean over its interfaces, is 0.61 eV (14%) under the median of 4 laboratories' measurements. For HfO₂/SiO₂ on Si(001), the HSE06 barrier for holes from amorphous HfO₂ into amorphous SiO₂, as a mean over its interfaces, is 0.54 eV (53%) under the median of 2 laboratories' measurements. For HfO₂/SiO₂ on Si(001), the HSE06 barrier for electrons from the valence edge of Si into amorphous SiO₂, as a mean over its interfaces, is 0.63 eV (15%) under the median of 2 laboratories' measurements. "}, {"for": ["25%: a dangling bond on Si, backed by one Ge, one O and one Si, with Si₀.₇₅Ge₀.₂₅"], "about": "Plane-wave PAW DFT, with waves that fade out about a cutoff of 510 eV and end at 561, the one k-point (¼, ¼, ¼) and 0.01 eV of Gaussian smearing. A learned potential proposed each route, and r²SCAN and HSE06 each relaxed its ends and its elastic band, unless a member's note says otherwise. The other hybrids are single points on HSE06's path, and the other functionals on r²SCAN's. Each member has its own lowest route, so the partner atoms can differ, as well as what the series changes. A route has a start and an end. Each is this route's own local minimum, with the reactants or the products side by side, and their lowest form can lie well under it. Against 10 measured activation energies of H₂'s reaction with dangling bonds and of the H's loss, with zero-point terms, HSE06 was 0.35 eV off on average (16% of their size). That missed our marks, but beat predicting no change between like cases. The others' mean misses were: HISS 0.36 eV (17%), r²SCAN 0.39 eV (18%). At the Si and Ge of a channel, its barriers counted from H₂ in the gas were on average 0.33 eV too low (21%), and its energies to free an H atom 0.48 eV too high (18%). Some of the measured barriers count from H₂ dissolved in the oxide, which could move that first error by 0.1 eV (6%) either way. Those are all in Si, SiGe, SiC or SiO₂, and no other material's, passivant's or step's energy was checked. For HfO₂/SiO₂ on Si₀.₇₅Ge₀.₂₅(001), the HSE06 barrier for holes from amorphous HfO₂ into amorphous SiO₂, as a mean over its interfaces, is 0.54 eV (53%) under the median of 2 laboratories' measurements. "}, {"for": ["50%: a dangling bond on Si, backed by one Ge, one O and one Si, with Si₀.₅Ge₀.₅"], "about": "Plane-wave PAW DFT, with waves that fade out about a cutoff of 510 eV and end at 561, the one k-point (¼, ¼, ¼) and 0.01 eV of Gaussian smearing. A learned potential proposed each route, and r²SCAN and HSE06 each relaxed its ends and its elastic band, unless a member's note says otherwise. The other hybrids are single points on HSE06's path, and the other functionals on r²SCAN's. Each member has its own lowest route, so the partner atoms can differ, as well as what the series changes. A route has a start and an end. Each is this route's own local minimum, with the reactants or the products side by side, and their lowest form can lie well under it. Against 10 measured activation energies of H₂'s reaction with dangling bonds and of the H's loss, with zero-point terms, HSE06 was 0.35 eV off on average (16% of their size). That missed our marks, but beat predicting no change between like cases. The others' mean misses were: HISS 0.36 eV (17%), r²SCAN 0.39 eV (18%). At the Si and Ge of a channel, its barriers counted from H₂ in the gas were on average 0.33 eV too low (21%), and its energies to free an H atom 0.48 eV too high (18%). Some of the measured barriers count from H₂ dissolved in the oxide, which could move that first error by 0.1 eV (6%) either way. Those are all in Si, SiGe, SiC or SiO₂, and no other material's, passivant's or step's energy was checked. For HfO₂/SiO₂ on Si₀.₅Ge₀.₅(001), the HSE06 barrier for holes from amorphous HfO₂ into amorphous SiO₂, as a mean over its interfaces, is 0.54 eV (53%) under the median of 2 laboratories' measurements. For HfO₂/SiO₂ on Si₀.₅Ge₀.₅(001), the HSE06 barrier for electrons from Si₀.₅Ge₀.₅ into amorphous SiO₂, as a mean over its interfaces, is 0.75 eV (24%) under one laboratory's measurement. "}], "members": [{"member": "0%: a dangling bond on Si, backed by two Si and one O, with Si", "note": "In r²SCAN another route's end, with the products placed otherwise, lies 0.12 eV under this one's, so the barrier from there is that much higher.", "HSE06": 2.42, "HISS": 2.45, "r²SCAN": 2.55}, {"member": "25%: a dangling bond on Si, backed by one Ge, one O and one Si, with Si₀.₇₅Ge₀.₂₅", "HSE06": 2.73, "HISS": 2.79, "r²SCAN": 2.85}, {"member": "50%: a dangling bond on Si, backed by one Ge, one O and one Si, with Si₀.₅Ge₀.₅", "HSE06": 2.99, "HISS": 3.06, "r²SCAN": 3.09}], "agreement": {"margin": 0.05, "all methods": {"on_each_member's_sign": {"agree": 3, "disagree": 0}, "on_each_pair's_order": {"agree": 3, "disagree": 0}}, "HISS against HSE06": {"on_each_member's_sign": {"agree": 3, "disagree": 0}, "on_each_pair's_order": {"agree": 3, "disagree": 0}, "mean_difference": 0.0533, "mean_absolute_difference_as_percent_of_the_mean_size": 2.0, "mean_absolute_difference_in_changes_between_members_as_percent_of_their_mean_size": 7.0}, "r²SCAN against HSE06": {"on_each_member's_sign": {"agree": 3, "disagree": 0}, "on_each_pair's_order": {"agree": 3, "disagree": 0}, "mean_difference": 0.117, "mean_absolute_difference_as_percent_of_the_mean_size": 4.3, "mean_absolute_difference_in_changes_between_members_as_percent_of_their_mean_size": 5.3}}}]}